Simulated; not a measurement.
{"subject": "A step of wet etching: the Si–H bond of SiH(SiH₃)₂–H, attacked in water by water, helped by NH₃, with 3 further water molecules", "context": "The cluster is a free molecule that stands for one site of silicon, with no lattice to hold it. The etchant is met in ammonia and the SC-1 clean. Clusters and etchants are crossed systematically, so this needn't be a workable etch, and one step's rate isn't a film's etch rate.", "cluster_smiles": "[SiH3][SiH:1]([SiH3])[H:2]", "etchant_smiles": "[OH2:3].N", "numbered_atoms": "1 is the centre, 2 leaves it, and 3 or an atom like it attacks. Protons on N, O, S and halogens are free to move, so the names are of the starting forms.", "total_charge": 0, "method": {"search": "A learned potential (OrbMol-v2), with a correction for the solvent that we fitted to DFT, searched at random for the complexes, intermediates and saddles, with protons passing directly or by way of the other molecules. It kept only paths on which the named etchant breaks the named bond, though a water may bind the centre too, and which leave the cluster's other bonds whole. So an attack by another of the molecules, on another bond or on a capping group may be faster. Most of that search ran on a quicker network that we taught to copy the potential, which then refined the lowest. All structures are closed shells, so no path by way of radicals, or of the solid's own electrons and holes, was searched.", "structures_and_vibrations": "B3LYP-D4 in PySCF, in a C-PCM continuum of water with SMD's radii (but at least 2 Å for metals), then converged the lowest candidates, followed each saddle downhill to both its ends by relaxations in short steps, and gave the vibrations, by differences of its forces. Its basis is def2-SVP on H to F, and def2-TZVP on heavier atoms without the main groups' f functions, with diffuse functions on N, chalcogens and halogens. Every structure, vibration and energy here is from DFT or beyond. ", "energies": "Final energies are single points by PySCF, in the def2-TZVPD basis with density fitting, in SMD's continuum of water at 25 °C, with SMD18's radii for Br and I and at least 2 Å for each metal. Elements past Kr have def2's scalar-relativistic core potentials, and there is no other relativity, no spin–orbit coupling and no counterpoise correction. The second continuum is C-PCM, with 1.2 times the van der Waals radii (1.32 Å for H, and at least 2.4 Å for metals) and no surface tensions. The values in a vacuum are on the same structures. There most ions with two or more negative charges don't bind their last electrons, which only the basis holds in. CCSD(T) is a composite estimate of its basis limit in a vacuum, with ωB97M-V's solvation energy added: Hartree–Fock in quadruple zeta, MP2's correlation extrapolated from triple and quadruple zeta (both by PySCF), and Psi4's DLPNO-CCSD(T) less its local MP2 in triple zeta, with its normal cut-offs, but for a tight one on pairs and looser ones on triples. The bases are jun-cc-pV(n+d)Z for H, B to F and Al to Cl, cc-pwCVnZ for the d block, and aug-cc-pwCVnZ less its highest diffuse shell for the heavier p block, with core potentials from Cu on. The d block's outer cores and the heavier p block's d shells are correlated, and other cores are frozen. On 14 small reactions of ours, the local approximation was 0.014 eV (0.6% of their mean size) from canonical CCSD(T) on average, and at most 0.04 eV (3%), and bound every complex a little too weakly.", "charges_and_bond_orders": "Charges, Wiberg's bond orders (both in intrinsic atomic orbitals) and frontier levels are ωB97M-V's in SMD. Atoms are numbered by their lines in that point's own structure, and angles are in degrees.", "free_energies": "A free energy adds to each method's energy the zero-point and thermal terms of a rigid rotor and harmonic oscillator, with Grimme's free-rotor entropy for soft modes, at 1 mol/L. Each state is the lowest arrangement that was found for it, with no symmetry number or entropy of conformers, so values are for one bond. Changes of conformer and of hydrogen bonds, the moves of protons away from an intermediate's centre or within the reactants' and products' complexes, and a metal's uptake of water are all taken to be fast.", "barriers_and_rates": "The barrier is the largest rise in free energy along the path, from the separate reactants, their complex, or any intermediate that is reached before that rise's top. B3LYP-D4, with estimated thermal terms, judges which minima off the path are so reached. But where such a minimum seemed deep enough to raise the barrier, and its way in lay within about 30 kJ/mol of that top, ωB97M-V at 25 °C settles it for all methods. Every method's barrier is along the path that is lowest by ωB97M-V, which needn't be its own lowest. Rates are Eyring's, with no tunnelling or recrossing. The continuum is that of pure water at 25 °C at every temperature, which is a rough stand-in for a hot or concentrated bath, and its own entropy is counted in the energy. Bringing molecules together costs a gas's entropy here, so a barrier from the separate reactants probably grows too fast with temperature, by roughly 15 kJ/mol in 100 K, and these rates give no reliable activation energy."}, "known_errors": "These calculations missed their check against measurements, in every method. On 31 measured rates of molecules in water, ωB97M-V's barriers are 13 kJ/mol (17%) off on average, which is over a hundredfold in rate. It orders 49 of 53 clearly different pairs of molecules' rates rightly, but its differences are about as far off as the measured ones are large. Against 19 etch rates of Si, Ge and their compounds, each taken as one site's barrier, it's 27 kJ/mol (30%) off, and orders only 16 of 21 clear pairs rightly, so it doesn't predict selectivities. Its 22 activation energies are 30 kJ/mol (51%) too low on average. No molecule tested an oxidation, fluoride's attack on Si, or any bond of Si or Ge but Si–O, and nothing tested HfO₂, ZrO₂, a low-k film or any III–V compound but AlN. For Si–Si and Si–H bonds, ωB97M-V's barriers are 4 kJ/mol (5%) off on average against five etch rates of silicon, in baths with no oxidant. Water's own path also runs in such a bath, so a barrier above water's doesn't mean that this etchant slows the step. In our own tests, three new searches in place of the one, with an earlier and less thorough way of following them up, moved 102 barriers by 4 kJ/mol (6%) on average, 13 of them by over 10, and by at most 26. Converging and vibrating the structures again in a triple-zeta basis on every atom moved 21 smaller cases' barriers by 1.2 kJ/mol (1.4%) on average, and by at most 4. The forces leave out the grid's response. Adding it, on a finer grid, moved 34 structures' free energies by 0.3 kJ/mol on average (0.4% of a typical barrier), and by at most 3.", "separate_reactants": {"about": "The zero of every level is the cluster alone at 1 mol/L, and the etchant together with its waters at 1 mol/L, each in the continuum.", "cluster": {"centre": "Si2", "centre's_charge": 0.2, "centre's_neighbours": [{"atoms": "Si2–H7", "group": "H, which leaves", "length_ang": 1.489, "bond_order": 0.96, "charge": -0.11}, {"atoms": "Si2–Si1", "group": "SiH₃", "length_ang": 2.347, "bond_order": 1.01, "charge": 0.4, "angle_from_the_leaving_atom": 110}, {"atoms": "Si2–Si3", "group": "SiH₃", "length_ang": 2.348, "bond_order": 1.01, "charge": 0.4, "angle_from_the_leaving_atom": 110}, {"atoms": "Si2–H8", "group": "H", "length_ang": 1.489, "bond_order": 0.96, "charge": -0.11, "angle_from_the_leaving_atom": 108}], "highest_filled_eV": -9.796, "lowest_empty_eV": 1.121}, "etchant_with_its_waters": {"molecules": "NH₃ + 4 H₂O", "highest_filled_eV": -10.638, "imaginary_modes_counted_as_real_per_cm": ["34i"]}}, "mechanism": "associative: the centre takes a new group, and the bond breaks afterwards", "lowest_path_found": [{"point": "the reactants' complex", "molecules": "Si₃H₈ + NH₃ + 4 H₂O", "free_energy_at_25_C_kJ_per_mol": {"ωB97M-V": 27.5, "PBE0-D3(BJ)": 26.8, "r²SCAN-D4": 27.4, "LC-ωPBE-D3(BJ)": 26.1, "CCSD(T)": 30.1, "ωB97M-V in C-PCM": 34.9}, "energy_without_thermal_terms_by_ωB97M-V_kJ_per_mol": -22.5, "centre": "Si2", "centre's_charge": 0.19, "centre's_neighbours": [{"atoms": "Si2–H4", "group": "H, which leaves", "length_ang": 1.485, "bond_order": 0.96, "charge": -0.11}, {"atoms": "Si2–Si1", "group": "SiH₃", "length_ang": 2.348, "bond_order": 1.01, "charge": 0.4, "angle_from_the_leaving_atom": 111}, {"atoms": "Si2–Si3", "group": "SiH₃", "length_ang": 2.348, "bond_order": 1.01, "charge": 0.39, "angle_from_the_leaving_atom": 110}, {"atoms": "Si2–H13", "group": "H", "length_ang": 1.49, "bond_order": 0.96, "charge": -0.11, "angle_from_the_leaving_atom": 108}]}, {"point": "saddle 1", "what": "Between the two ends of its descents, Si2–O8 forms and H21 moves from O8 to N6.", "unstable_mode_per_cm": "63i", "that_mode_mostly_changes": ["Si2–O8"], "free_energy_at_25_C_kJ_per_mol": {"ωB97M-V": 79.5, "PBE0-D3(BJ)": 74.9, "r²SCAN-D4": 72.4, "LC-ωPBE-D3(BJ)": 78.1, "CCSD(T)": 92.3, "ωB97M-V in C-PCM": 79.7}, "energy_without_thermal_terms_by_ωB97M-V_kJ_per_mol": 15.7, "centre": "Si2", "centre's_charge": 0.33, "centre's_neighbours": [{"atoms": "Si2–H4", "group": "H, which leaves", "length_ang": 1.492, "bond_order": 0.92, "charge": -0.15}, {"atoms": "Si2–Si1", "group": "SiH₃", "length_ang": 2.346, "bond_order": 0.98, "charge": 0.37, "angle_from_the_leaving_atom": 120}, {"atoms": "Si2–Si3", "group": "SiH₃", "length_ang": 2.346, "bond_order": 0.98, "charge": 0.36, "angle_from_the_leaving_atom": 121}, {"atoms": "Si2–O8", "group": "OH", "length_ang": 2.114, "bond_order": 0.24, "charge": -0.89, "hydrogen_bonds_accepted": 2, "angle_from_the_leaving_atom": 84}, {"atoms": "Si2–H13", "group": "H", "length_ang": 1.554, "bond_order": 0.8, "charge": -0.26, "angle_from_the_leaving_atom": 95}], "other_changing_bonds": [{"atoms": "N6–H21", "length_ang": 1.085, "bond_order": 0.69}, {"atoms": "O8–H21", "length_ang": 1.572, "bond_order": 0.18}]}, {"point": "intermediate 1", "what": "an adduct", "molecules": "Si₃H₉O⁻ + NH₄⁺ + 3 H₂O", "free_energy_at_25_C_kJ_per_mol": {"ωB97M-V": 74.7, "PBE0-D3(BJ)": 69.7, "r²SCAN-D4": 68.1, "LC-ωPBE-D3(BJ)": 74.0, "CCSD(T)": 87.1, "ωB97M-V in C-PCM": 74.7}, "energy_without_thermal_terms_by_ωB97M-V_kJ_per_mol": 10.8, "centre": "Si2", "centre's_charge": 0.39, "centre's_neighbours": [{"atoms": "Si2–H4", "group": "H, which leaves", "length_ang": 1.498, "bond_order": 0.9, "charge": -0.17}, {"atoms": "Si2–Si1", "group": "SiH₃", "length_ang": 2.348, "bond_order": 0.97, "charge": 0.34, "angle_from_the_leaving_atom": 120}, {"atoms": "Si2–Si3", "group": "SiH₃", "length_ang": 2.35, "bond_order": 0.97, "charge": 0.34, "angle_from_the_leaving_atom": 124}, {"atoms": "Si2–O8", "group": "OH", "length_ang": 1.939, "bond_order": 0.33, "charge": -0.89, "hydrogen_bonds_accepted": 2, "angle_from_the_leaving_atom": 88}, {"atoms": "Si2–H13", "group": "H", "length_ang": 1.586, "bond_order": 0.74, "charge": -0.29, "angle_from_the_leaving_atom": 91}]}, {"point": "saddle 2", "what": "Between the two ends of its descents, Si2–H4 breaks and H20 moves from N6 to H4.", "unstable_mode_per_cm": "1130i", "that_mode_mostly_changes": ["N6–H20", "H4–H20"], "free_energy_at_25_C_kJ_per_mol": {"ωB97M-V": 94.4, "PBE0-D3(BJ)": 83.7, "r²SCAN-D4": 75.7, "LC-ωPBE-D3(BJ)": 91.5, "CCSD(T)": 106.5, "ωB97M-V in C-PCM": 100.0}, "energy_without_thermal_terms_by_ωB97M-V_kJ_per_mol": 48.0, "centre": "Si2", "centre's_charge": 0.57, "centre's_neighbours": [{"atoms": "Si2–H4", "group": "H₂, which leaves", "length_ang": 1.938, "bond_order": 0.27, "charge": -0.28}, {"atoms": "Si2–Si1", "group": "SiH₃", "length_ang": 2.336, "bond_order": 0.98, "charge": 0.37, "angle_from_the_leaving_atom": 76}, {"atoms": "Si2–Si3", "group": "SiH₃", "length_ang": 2.339, "bond_order": 0.96, "charge": 0.36, "angle_from_the_leaving_atom": 75}, {"atoms": "Si2–O7", "group": "OH", "length_ang": 1.755, "bond_order": 0.55, "charge": -0.87, "hydrogen_bonds_accepted": 2, "angle_from_the_leaving_atom": 177}, {"atoms": "Si2–H13", "group": "H", "length_ang": 1.487, "bond_order": 0.91, "charge": -0.16, "angle_from_the_leaving_atom": 82}], "other_changing_bonds": [{"atoms": "H4–H20", "length_ang": 1.019, "bond_order": 0.42}, {"atoms": "N6–H20", "length_ang": 1.313, "bond_order": 0.43}]}, {"point": "the products' complex", "molecules": "Si₃H₇O⁻ + NH₄⁺ + H₂ + 3 H₂O", "free_energy_at_25_C_kJ_per_mol": {"ωB97M-V": -22.7, "PBE0-D3(BJ)": -23.2, "r²SCAN-D4": -36.1, "LC-ωPBE-D3(BJ)": -24.3, "CCSD(T)": -20.0, "ωB97M-V in C-PCM": -21.7}, "energy_without_thermal_terms_by_ωB97M-V_kJ_per_mol": -52.6, "centre": "Si2", "centre's_charge": 0.72, "centre's_neighbours": [{"atoms": "Si2–H4", "group": "H₂, which leaves", "length_ang": 3.987, "bond_order": 0, "charge": 0.01}, {"atoms": "Si2–Si1", "group": "SiH₃", "length_ang": 2.362, "bond_order": 0.94, "charge": 0.32}, {"atoms": "Si2–Si3", "group": "SiH₃", "length_ang": 2.361, "bond_order": 0.94, "charge": 0.31}, {"atoms": "Si2–O7", "group": "O", "length_ang": 1.621, "bond_order": 0.88, "charge": -1.02, "hydrogen_bonds_accepted": 3}, {"atoms": "Si2–H13", "group": "H", "length_ang": 1.501, "bond_order": 0.88, "charge": -0.19}]}], "barrier": {"at_25_C_kJ_per_mol": {"ωB97M-V": 94.4, "PBE0-D3(BJ)": 83.7, "r²SCAN-D4": 75.7, "LC-ωPBE-D3(BJ)": 91.5, "CCSD(T)": 106.5, "ωB97M-V in C-PCM": 100.0}, "range_over_the_methods_kJ_per_mol": 30.8, "that_range_as_percent_of_ωB97M-V's_barrier": 33, "by_ωB97M-V_it_runs": "from the separate reactants to saddle 2", "its_parts_by_ωB97M-V_kJ_per_mol": {"energy_in_a_vacuum": 84.2, "the_continuum": -36.2, "zero_point_energy": -4.0, "thermal_enthalpy": -0.2, "minus_T_times_entropy": 50.6}, "the_same_rise_by_the_structures'_B3LYP-D4_kJ_per_mol": 100.9}, "rates": [{"celsius": 25, "barrier_by_ωB97M-V_kJ_per_mol": 94.4, "log10_of_the_rate_per_second_with_1_mol_per_L_of_etchant": {"ωB97M-V": -3.7, "PBE0-D3(BJ)": -1.9, "r²SCAN-D4": -0.5, "LC-ωPBE-D3(BJ)": -3.2, "CCSD(T)": -5.9, "ωB97M-V in C-PCM": -4.7}, "log10_of_the_dilute_rate_constant_from_the_separate_reactants_by_ωB97M-V_L_per_mol_s": -3.7}, {"celsius": 80, "barrier_by_ωB97M-V_kJ_per_mol": 104.2, "log10_of_the_rate_per_second_with_1_mol_per_L_of_etchant": {"ωB97M-V": -2.5, "PBE0-D3(BJ)": -1.0, "r²SCAN-D4": 0.2, "LC-ωPBE-D3(BJ)": -2.1, "CCSD(T)": -4.3, "ωB97M-V in C-PCM": -3.4}}], "net_reaction": {"about": "That bond's reaction with the neutral reagent, between separate molecules in the continuum with no explicit water, each at 1 mol/L but for water, which is pure. Against eight measured equilibria, ωB97M-V's net reactions are 28 kJ/mol (109%) too favourable for the four in which HF replaces a borate's OH, and 6 (47%) off on average for the rest.", "smiles": "O + [SiH3][SiH2][SiH3] >> O[SiH]([SiH3])[SiH3] + [H][H]", "free_energy_at_25_C_kJ_per_mol": {"ωB97M-V": -41.3, "PBE0-D3(BJ)": -34.7, "r²SCAN-D4": -45.9, "LC-ωPBE-D3(BJ)": -37.4, "CCSD(T)": -39.3, "ωB97M-V in C-PCM": -48.6}, "energy_without_thermal_terms_by_ωB97M-V_kJ_per_mol": -28.4}, "other_saddles_or_held_points": {"about": "These are the structures' own B3LYP-D4 energies, with no thermal terms, above the reactants' complex. None is on the paths above.", "list": [{"between": ["the products' complex", "an intermediate with the bond broken and a new group on the centre"], "is_a_saddle": true, "energy_kJ_per_mol": 74.3, "changing_bonds_ang": ["H–H 1.12", "N–H 1.24"]}, {"between": ["intermediate 1", "an intermediate with the bond broken and a new group on the centre"], "is_a_saddle": true, "energy_kJ_per_mol": 80.3, "changing_bonds_ang": ["Si–H 2.27"]}]}, "starts_in_the_search": 9418, "series": ["Si–H, with H or SiH₃ on the centre, in which what changes is the number of SiH₃ groups on the centre", "MH–H with two M′H₃ groups, in which what changes is the elements M and M′", "SiH(SiH₃)₂–H with each etchant"], "structures_ang": {"the separate cluster": ["Si 0.111 -1.782 0.814", "Si -0.860 0.305 0.353", "Si 0.521 1.559 -1.073", "H 0.327 -2.533 -0.451", "H 1.427 -1.596 1.481", "H -0.759 -2.597 1.703", "H -2.189 0.105 -0.289", "H -1.071 1.049 1.626", "H -0.070 2.893 -1.359", "H 0.709 0.839 -2.360", "H 1.854 1.757 -0.445"], "the reactants' complex": ["Si -1.915 -2.675 -0.506", "Si -1.786 -0.334 -0.629", "Si -2.209 0.584 1.490", "H -0.457 0.102 -1.126", "O 1.693 -2.309 -1.243", "N 0.072 3.297 -0.076", "O 1.883 1.373 0.528", "O 1.480 -1.228 1.267", "O 2.671 0.258 -1.933", "H -1.018 -3.199 0.555", "H -3.311 -3.063 -0.164", "H -1.557 -3.316 -1.798", "H -2.819 0.153 -1.585", "H -2.292 2.067 1.449", "H -3.499 0.059 2.014", "H -1.131 0.196 2.438", "H -0.543 3.006 -0.841", "H 1.570 -2.014 -0.306", "H 2.356 -3.014 -1.198", "H -0.537 3.571 0.698", "H 0.548 4.146 -0.391", "H 1.193 2.092 0.333", "H 2.578 1.809 1.044", "H 1.541 -0.260 1.070", "H 0.672 -1.337 1.789", "H 2.440 0.700 -1.086", "H 2.376 -0.668 -1.794"], "saddle 1": ["Si 0.799 -0.866 -3.245", "Si 0.293 1.107 -2.080", "Si 1.472 1.486 -0.087", "H -0.958 1.858 -2.391", "O -2.127 1.386 0.854", "N 0.003 -2.161 0.445", "O -0.225 -1.503 3.204", "O -0.995 -0.138 -0.957", "O -0.853 1.157 3.223", "H -0.427 -1.491 -3.824", "H 1.763 -0.692 -4.371", "H 1.392 -1.885 -2.331", "H 1.218 2.058 -2.890", "H 1.292 0.465 0.980", "H 2.934 1.547 -0.383", "H 1.115 2.804 0.516", "H -1.291 1.288 2.339", "H -1.699 0.806 0.143", "H -0.507 -3.029 0.254", "H -0.057 -1.941 1.465", "H -0.415 -1.349 -0.141", "H 0.985 -2.299 0.188", "H -0.407 -0.529 3.248", "H -2.131 2.282 0.485", "H -1.732 -0.440 -1.511", "H -0.052 1.701 3.188", "H 0.611 -1.623 3.679"], "intermediate 1": ["Si -0.353 0.096 -3.519", "Si -0.536 1.481 -1.632", "Si 1.371 1.607 -0.265", "H -1.783 2.277 -1.398", "O 1.012 -2.314 2.505", "N 0.182 -2.144 -0.187", "O 0.482 0.149 3.556", "O -1.285 0.105 -0.488", "O -1.585 0.971 2.013", "H -1.184 0.607 -4.651", "H 1.057 0.107 -4.011", "H -0.726 -1.341 -3.346", "H 0.089 2.642 -2.513", "H 1.365 2.852 0.560", "H 1.611 0.481 0.684", "H 2.583 1.695 -1.133", "H -1.483 0.659 1.065", "H 0.520 -2.956 3.039", "H -0.356 -2.971 -0.462", "H 0.478 -2.236 0.814", "H -0.416 -1.265 -0.314", "H 1.015 -2.085 -0.781", "H 1.241 0.724 3.376", "H 0.823 -1.433 2.921", "H -2.180 -0.144 -0.771", "H -1.691 1.932 1.954", "H -0.250 0.503 2.985"], "saddle 2": ["Si 0.809 0.241 -1.375", "Si -0.678 -0.555 0.241", "Si -2.922 0.015 -0.091", "H -1.198 -1.484 -1.378", "O 2.447 0.844 2.263", "N -0.565 -3.667 -1.901", "O -0.180 0.368 1.648", "O 2.537 3.418 1.300", "O -0.284 3.143 1.165", "H 1.595 -0.887 -1.948", "H 1.789 1.257 -0.895", "H 0.036 0.859 -2.486", "H -0.444 -1.942 0.724", "H -3.791 -1.196 -0.088", "H -3.084 0.680 -1.413", "H -3.475 0.947 0.937", "H 1.512 0.610 2.038", "H 2.990 0.202 1.781", "H -1.127 -4.341 -1.372", "H -0.921 -2.439 -1.602", "H 0.423 -3.817 -1.675", "H 2.911 3.407 0.406", "H -0.645 0.164 2.475", "H 2.601 2.481 1.612", "H -0.307 2.182 1.363", "H -0.702 -3.841 -2.900", "H 0.675 3.351 1.170"], "the products' complex": ["Si 0.587 3.056 -1.813", "Si -0.480 1.499 -0.394", "Si -2.566 0.982 -1.372", "H -2.045 -0.676 2.559", "O 2.775 -0.059 -1.364", "N 1.234 -0.735 2.214", "O 0.428 0.181 -0.139", "O 0.412 -3.412 1.622", "O -0.551 -2.213 -0.631", "H -0.234 4.291 -1.971", "H 1.920 3.472 -1.290", "H 0.806 2.494 -3.176", "H -0.783 2.238 0.878", "H -3.367 2.218 -1.607", "H -3.388 0.073 -0.523", "H -2.389 0.312 -2.691", "H 1.896 0.051 -0.899", "H 3.328 0.655 -1.016", "H 0.986 -1.748 2.172", "H 2.245 -0.630 2.336", "H 0.754 -0.298 3.006", "H -0.177 -1.288 -0.493", "H 0.916 -0.285 1.286", "H -0.343 -3.732 2.139", "H 0.021 -3.069 0.777", "H -0.171 -2.522 -1.466", "H -1.814 -0.856 1.856"]}, "run_times": ["search by a learned potential (OrbMol-v2) plus a model of solvation (27 atoms): 762 s on 32 vCPUs (AMD EPYC).", "convergence of saddles, with the descents to their ends, by B3LYP-D4 in C-PCM water, in PySCF, 4 runs (27 atoms): 633 to 1,138 s each on 8 vCPUs (Intel Xeon).", "relaxation of the lowest candidates by B3LYP-D4 in C-PCM water, in PySCF, 3 runs (27 atoms): 360 to 473 s each on 8 vCPUs (AMD EPYC, Intel Xeon).", "vibrations by B3LYP-D4 in C-PCM water, in PySCF, 5 runs (27 atoms): 552 to 782 s each on 16 vCPUs (AMD EPYC, Intel Xeon).", "search by a learned potential (OrbMol-v2) plus a model of solvation, 3 runs (11 to 16 atoms): 17 to 433 s each on 16 vCPUs (AMD EPYC).", "relaxation of the lowest candidates by B3LYP-D4 in C-PCM water, in PySCF, 5 runs (2 to 16 atoms): 12 to 155 s each on 4 vCPUs (AMD EPYC).", "vibrations by B3LYP-D4 in C-PCM water, in PySCF, 5 runs (2 to 16 atoms): 4 to 267 s each on 4 vCPUs (AMD EPYC).", "search by a learned potential (OrbMol-v2) plus a model of solvation, 2 runs (2 to 3 atoms): 10 to 13 s each on 4 vCPUs (AMD EPYC).", "def2-TZVPD single points in PySCF, in four functionals in SMD water, and in ωB97M-V also in C-PCM and a vacuum, 10 runs (2 to 27 atoms): 5 to 805 s each on 4 vCPUs (AMD EPYC, Intel Xeon)."]}